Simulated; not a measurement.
{"material": "amorphous Mg₂Ta₂O₇ on GaN", "family": "amorphous insulators on GaN and silicon carbide", "design": {"channel": "GaN", "host": "Mg", "guest": "Ta", "share": 0.5, "nitrogen": 0}, "what": "one periodic stack of amorphous Mg₂Ta₂O₇ and GaN(0001), with two interfaces", "formula": "Ga120Mg20Ta20H18N120O79", "method": "Quenched from the melt with the learned potential PET-MAD, and partly relaxed in r²SCAN with the channel's inner planes held. The barriers use this stack's line-up, HSE06 edges for the channel, and dielectric-dependent PBE0 edges for the vibrating glass. The channel is two mirrored halves, whose backs are capped with hydrogen and face each other across a gap.", "check_against_measurements": {"summary": "Barriers for holes were compared with 18 photoemission values from three groups, mostly of simple oxides on GaN. A change of insulator within one group's values was 0.63 eV off, against 1.03 eV for predicting no change, but among the metal oxides alone it was hardly better than predicting no change. Barriers for electrons failed the same check (1.6 eV off, no better than no change), and oxynitrides, the interface's own dipole and the other properties are unchecked.", "properties": {"barrier for holes": {"bar": "missed, with an error in a change of 0.63 eV, where 0.5 was allowed and predicting no change gives 1.03", "least_change_taken_as_resolved": "0.65 eV"}}, "failed": {"barrier for electrons": "an error in a change of 1.63 eV, against a bar of 0.50 and 1.60 for predicting no change"}}, "known_limit": "Against 12 measured cases on GaN and SiC, ten of this method's conduction edges were within about 0.8 eV, as often high as low. MgO's was about 3 eV too low, and that of an oxide of Al and Ti 1.5 eV too high. So a change in the barrier for electrons between insulators was no better than predicting none.", "caveats": ["By our own rule, a cell is partly crystallised if its cations' strongest Bragg peak is over half a perfect crystal's. Glassy ones have 0.15 to 0.4 of it, and some lie between.", "The hybrid's gaps of these glasses can miss those of real films by about 2 eV either way. Silica's is 9.9 eV against a measured 8.9 (Afanas'ev and Stesmans, 2000), and MgO's barriers on GaN are 2.3 eV for holes and 0.1 for electrons, against a measured 1.2 and 2.8 (Supardan and colleagues, 2019)."], "against_photoemission": "This very pair wasn't compared. In the check's MgO on GaN, the insulator's conduction edge over the channel's valence edge is 2.91 eV below one group's measured value, and the barrier for holes is 1.12 eV above one group's measured value. In the check's Ta₂O₅ on GaN, the insulator's conduction edge over the channel's valence edge is 0.78 eV above one group's measured value, and the barrier for holes is 0.44 eV above one group's measured value. This design may miss by another amount.", "quench_ps": 13.8, "partly_crystallised": false, "strongest_bragg_peak_of_the_cations": 0.23, "barriers_ev": {"electrons": 1.621, "holes": 1.516}, "r2scan_gap_at_one_k_point_ev": 2.167, "largest_force_left_ev_angstrom": 0.1, "structure_from_learned_potential": {"lattice_angstrom": [[9.567, 5.524, 0.0], [-9.567, 5.524, 0.0], [0.0, 0.0, 46.701]], "sites_fractional": [["Ga", 0.9951, 0.4961, 0.5999], ["Ga", 0.1606, 0.8274, 0.6023], ["Ga", 0.994, 0.9958, 0.5994], ["Ga", 0.163, 0.3294, 0.6002], ["Ga", 0.326, 0.6611, 0.6], ["Ga", 0.3274, 0.1589, 0.6011], ["Ga", 0.494, 0.4954, 0.602], ["Ga", 0.66, 0.8284, 0.6009], ["Ga", 0.4954, 0.9964, 0.5975], ["Ga", 0.6631, 0.3293, 0.5993], ["Ga", 0.8269, 0.6643, 0.602], ["Ga", 0.8297, 0.1643, 0.5986], ["N", 0.1593, 0.6625, 0.5866], ["N", 0.3251, 0.9937, 0.5864], ["N", 0.1632, 0.1615, 0.5868], ["N", 0.3292, 0.494, 0.5867], ["N", 0.4953, 0.829, 0.5865], ["N", 0.4947, 0.3278, 0.5878], ["N", 0.6603, 0.6611, 0.587], ["N", 0.8271, 0.9962, 0.5867], ["N", 0.6652, 0.1657, 0.5855], ["N", 0.8289, 0.4989, 0.5874], ["N", 0.9938, 0.8286, 0.5875], ["N", 0.998, 0.3317, 0.5864], ["Ga", 0.166, 0.6667, 0.5452], ["Ga", 0.3312, 0.999, 0.545], ["Ga", 0.1666, 0.1661, 0.5452], ["Ga", 0.3333, 0.4992, 0.5453], ["Ga", 0.4997, 0.8323, 0.5449], ["Ga", 0.4989, 0.3329, 0.5456], ["Ga", 0.6659, 0.6657, 0.5456], ["Ga", 0.8323, 0.999, 0.5449], ["Ga", 0.6668, 0.167, 0.5443], ["Ga", 0.8331, 0.5007, 0.5453], ["Ga", 0.9994, 0.8322, 0.5456], ["Ga", 0.0005, 0.3337, 0.5448], ["N", 0.0, 0.5, 0.5315], ["N", 0.1667, 0.8333, 0.5315], ["N", 0.0, 0.0, 0.5315], ["N", 0.1667, 0.3333, 0.5315], ["N", 0.3333, 0.6667, 0.5315], ["N", 0.3333, 0.1667, 0.5315], ["N", 0.5, 0.5, 0.5315], ["N", 0.6667, 0.8333, 0.5315], ["N", 0.5, 0.0, 0.5315], ["N", 0.6667, 0.3333, 0.5315], ["N", 0.8333, 0.6667, 0.5315], ["N", 0.8333, 0.1667, 0.5315], ["Ga", 0.0, 0.5, 0.4896], ["Ga", 0.1667, 0.8333, 0.4896], ["Ga", 0.0, 0.0, 0.4896], ["Ga", 0.1667, 0.3333, 0.4896], ["Ga", 0.3333, 0.6667, 0.4896], ["Ga", 0.3333, 0.1667, 0.4896], ["Ga", 0.5, 0.5, 0.4896], ["Ga", 0.6667, 0.8333, 0.4896], ["Ga", 0.5, 0.0, 0.4896], ["Ga", 0.6667, 0.3333, 0.4896], ["Ga", 0.8333, 0.6667, 0.4896], ["Ga", 0.8333, 0.1667, 0.4896], ["N", 0.1667, 0.6667, 0.4759], ["N", 0.3333, 1.0, 0.4759], ["N", 0.1667, 0.1667, 0.4759], ["N", 0.3333, 0.5, 0.4759], ["N", 0.5, 0.8333, 0.4759], ["N", 0.5, 0.3333, 0.4759], ["N", 0.6667, 0.6667, 0.4759], ["N", 0.8333, 1.0, 0.4759], ["N", 0.6667, 0.1667, 0.4759], ["N", 0.8333, 0.5, 0.4759], ["N", 0.0, 0.8333, 0.4759], ["N", 1.0, 0.3333, 0.4759], ["Ga", 0.1667, 0.6667, 0.434], ["Ga", 0.3333, 1.0, 0.434], ["Ga", 0.1667, 0.1667, 0.434], ["Ga", 0.3333, 0.5, 0.434], ["Ga", 0.5, 0.8333, 0.434], ["Ga", 0.5, 0.3333, 0.434], ["Ga", 0.6667, 0.6667, 0.434], ["Ga", 0.8333, 1.0, 0.434], ["Ga", 0.6667, 0.1667, 0.434], ["Ga", 0.8333, 0.5, 0.434], ["Ga", 0.0, 0.8333, 0.434], ["Ga", 1.0, 0.3333, 0.434], ["N", 0.0, 0.5, 0.4202], ["N", 0.1667, 0.8333, 0.4202], ["N", 0.0, 0.0, 0.4202], ["N", 0.1667, 0.3333, 0.4202], ["N", 0.3333, 0.6667, 0.4202], ["N", 0.3333, 0.1667, 0.4202], ["N", 0.5, 0.5, 0.4202], ["N", 0.6667, 0.8333, 0.4202], ["N", 0.5, 0.0, 0.4202], ["N", 0.6667, 0.3333, 0.4202], ["N", 0.8333, 0.6667, 0.4202], ["N", 0.8333, 0.1667, 0.4202], ["Ga", 0.0, 0.5, 0.3783], ["Ga", 0.1667, 0.8333, 0.3783], ["Ga", 0.0, 0.0, 0.3783], ["Ga", 0.1667, 0.3333, 0.3783], ["Ga", 0.3333, 0.6667, 0.3783], ["Ga", 0.3333, 0.1667, 0.3783], ["Ga", 0.5, 0.5, 0.3783], ["Ga", 0.6667, 0.8333, 0.3783], ["Ga", 0.5, 0.0, 0.3783], ["Ga", 0.6667, 0.3333, 0.3783], ["Ga", 0.8333, 0.6667, 0.3783], ["Ga", 0.8333, 0.1667, 0.3783], ["N", 0.1667, 0.6667, 0.3646], ["N", 0.3333, 1.0, 0.3646], ["N", 0.1667, 0.1667, 0.3646], ["N", 0.3333, 0.5, 0.3646], ["N", 0.5, 0.8333, 0.3646], ["N", 0.5, 0.3333, 0.3646], ["N", 0.6667, 0.6667, 0.3646], ["N", 0.8333, 1.0, 0.3646], ["N", 0.6667, 0.1667, 0.3646], ["N", 0.8333, 0.5, 0.3646], ["N", 0.0, 0.8333, 0.3646], ["N", 1.0, 0.3333, 0.3646], ["H", 0.3333, 1.0, 0.3428], ["H", 0.1667, 0.1667, 0.3428], ["H", 0.3333, 0.5, 0.3428], ["H", 0.5, 0.8333, 0.3428], ["H", 0.6667, 0.6667, 0.3428], ["H", 0.6667, 0.1667, 0.3428], ["H", 0.8333, 0.5, 0.3428], ["H", 0.0, 0.8333, 0.3428], ["H", 1.0, 0.3333, 0.3428], ["Ga", 0.0027, 0.5029, 0.0004], ["Ga", 0.1672, 0.8336, 0.9991], ["Ga", 0.0073, 0.0063, 0.999], ["Ga", 0.1711, 0.3383, 0.0008], ["Ga", 0.3386, 0.6687, 0.9995], ["Ga", 0.3353, 0.1661, 0.9992], ["Ga", 0.5053, 0.501, 0.0032], ["Ga", 0.6745, 0.8388, 0.9977], ["Ga", 0.5036, 0.0001, 0.0014], ["Ga", 0.6662, 0.3301, 0.0001], ["Ga", 0.8343, 0.6696, 0.004], ["Ga", 0.8387, 0.1717, 0.9993], ["N", 0.1707, 0.6682, 0.013], ["N", 0.3335, 0.9987, 0.0133], ["N", 0.1737, 0.1722, 0.0136], ["N", 0.3375, 0.5032, 0.0146], ["N", 0.5048, 0.8338, 0.0134], ["N", 0.5021, 0.3307, 0.0139], ["N", 0.6682, 0.6713, 0.0147], ["N", 0.8392, 0.006, 0.0131], ["N", 0.6705, 0.1676, 0.0141], ["N", 0.8325, 0.4983, 0.014], ["N", 0.0041, 0.8379, 0.0143], ["N", 0.0046, 0.3381, 0.0139], ["Ga", 0.1676, 0.6671, 0.0552], ["Ga", 0.333, 0.9996, 0.0553], ["Ga", 0.1676, 0.1672, 0.0553], ["Ga", 0.3333, 0.5006, 0.0559], ["Ga", 0.501, 0.833, 0.0552], ["Ga", 0.5001, 0.332, 0.0558], ["Ga", 0.6667, 0.6683, 0.0562], ["Ga", 0.834, 0.0007, 0.0548], ["Ga", 0.6677, 0.1668, 0.0557], ["Ga", 0.833, 0.4989, 0.0559], ["Ga", 0.0017, 0.8352, 0.0558], ["Ga", 0.0005, 0.3337, 0.0556], ["N", 0.0, 0.5, 0.0693], ["N", 0.1667, 0.8333, 0.0693], ["N", 0.0, 0.0, 0.0693], ["N", 0.1667, 0.3333, 0.0693], ["N", 0.3333, 0.6667, 0.0693], ["N", 0.3333, 0.1667, 0.0693], ["N", 0.5, 0.5, 0.0693], ["N", 0.6667, 0.8333, 0.0693], ["N", 0.5, 0.0, 0.0693], ["N", 0.6667, 0.3333, 0.0693], ["N", 0.8333, 0.6667, 0.0693], ["N", 0.8333, 0.1667, 0.0693], ["Ga", 0.0, 0.5, 0.1112], ["Ga", 0.1667, 0.8333, 0.1112], ["Ga", 0.0, 0.0, 0.1112], ["Ga", 0.1667, 0.3333, 0.1112], ["Ga", 0.3333, 0.6667, 0.1112], ["Ga", 0.3333, 0.1667, 0.1112], ["Ga", 0.5, 0.5, 0.1112], ["Ga", 0.6667, 0.8333, 0.1112], ["Ga", 0.5, 0.0, 0.1112], ["Ga", 0.6667, 0.3333, 0.1112], ["Ga", 0.8333, 0.6667, 0.1112], ["Ga", 0.8333, 0.1667, 0.1112], ["N", 0.1667, 0.6667, 0.1249], ["N", 0.3333, 1.0, 0.1249], ["N", 0.1667, 0.1667, 0.1249], ["N", 0.3333, 0.5, 0.1249], ["N", 0.5, 0.8333, 0.1249], ["N", 0.5, 0.3333, 0.1249], ["N", 0.6667, 0.6667, 0.1249], ["N", 0.8333, 1.0, 0.1249], ["N", 0.6667, 0.1667, 0.1249], ["N", 0.8333, 0.5, 0.1249], ["N", 0.0, 0.8333, 0.1249], ["N", 1.0, 0.3333, 0.1249], ["Ga", 0.1667, 0.6667, 0.1668], ["Ga", 0.3333, 1.0, 0.1668], ["Ga", 0.1667, 0.1667, 0.1668], ["Ga", 0.3333, 0.5, 0.1668], ["Ga", 0.5, 0.8333, 0.1668], ["Ga", 0.5, 0.3333, 0.1668], ["Ga", 0.6667, 0.6667, 0.1668], ["Ga", 0.8333, 1.0, 0.1668], ["Ga", 0.6667, 0.1667, 0.1668], ["Ga", 0.8333, 0.5, 0.1668], ["Ga", 0.0, 0.8333, 0.1668], ["Ga", 1.0, 0.3333, 0.1668], ["N", 0.0, 0.5, 0.1805], ["N", 0.1667, 0.8333, 0.1805], ["N", 0.0, 0.0, 0.1805], ["N", 0.1667, 0.3333, 0.1805], ["N", 0.3333, 0.6667, 0.1805], ["N", 0.3333, 0.1667, 0.1805], ["N", 0.5, 0.5, 0.1805], ["N", 0.6667, 0.8333, 0.1805], ["N", 0.5, 0.0, 0.1805], ["N", 0.6667, 0.3333, 0.1805], ["N", 0.8333, 0.6667, 0.1805], ["N", 0.8333, 0.1667, 0.1805], ["Ga", 0.0, 0.5, 0.2224], ["Ga", 0.1667, 0.8333, 0.2224], ["Ga", 0.0, 0.0, 0.2224], ["Ga", 0.1667, 0.3333, 0.2224], ["Ga", 0.3333, 0.6667, 0.2224], ["Ga", 0.3333, 0.1667, 0.2224], ["Ga", 0.5, 0.5, 0.2224], ["Ga", 0.6667, 0.8333, 0.2224], ["Ga", 0.5, 0.0, 0.2224], ["Ga", 0.6667, 0.3333, 0.2224], ["Ga", 0.8333, 0.6667, 0.2224], ["Ga", 0.8333, 0.1667, 0.2224], ["N", 0.1667, 0.6667, 0.2362], ["N", 0.3333, 1.0, 0.2362], ["N", 0.1667, 0.1667, 0.2362], ["N", 0.3333, 0.5, 0.2362], ["N", 0.5, 0.8333, 0.2362], ["N", 0.5, 0.3333, 0.2362], ["N", 0.6667, 0.6667, 0.2362], ["N", 0.8333, 1.0, 0.2362], ["N", 0.6667, 0.1667, 0.2362], ["N", 0.8333, 0.5, 0.2362], ["N", 0.0, 0.8333, 0.2362], ["N", 1.0, 0.3333, 0.2362], ["H", 0.3333, 1.0, 0.258], ["H", 0.1667, 0.1667, 0.258], ["H", 0.3333, 0.5, 0.258], ["H", 0.5, 0.8333, 0.258], ["H", 0.6667, 0.6667, 0.258], ["H", 0.6667, 0.1667, 0.258], ["H", 0.8333, 0.5, 0.258], ["H", 0.0, 0.8333, 0.258], ["H", 1.0, 0.3333, 0.258], ["O", 0.345, 0.9513, 0.9147], ["O", 0.8236, 0.156, 0.8531], ["O", 0.4825, 0.4846, 0.6415], ["Ta", 0.9574, 0.4403, 0.726], ["Mg", 0.8281, 0.6415, 0.8846], ["Ta", 0.3508, 0.1552, 0.8318], ["O", 0.1894, 0.0561, 0.7399], ["O", 0.0119, 0.2749, 0.7993], ["Ta", 0.279, 0.5636, 0.7136], ["O", 0.9722, 0.4791, 0.6404], ["O", 0.9367, 0.0862, 0.9121], ["O", 0.6911, 0.8577, 0.959], ["Mg", 0.6384, 0.7702, 0.7254], ["Mg", 0.3238, 0.3171, 0.6648], ["O", 0.1498, 0.0171, 0.8312], ["O", 0.7983, 0.2663, 0.735], ["O", 0.8463, 0.1872, 0.6383], ["Ta", 0.9773, 0.855, 0.821], ["O", 0.1025, 0.5626, 0.6972], ["O", 0.3494, 0.1522, 0.9593], ["O", 0.5831, 0.9187, 0.7223], ["O", 0.5041, 0.6466, 0.9173], ["O", 0.1233, 0.4327, 0.7402], ["O", 0.8022, 0.6647, 0.6419], ["Mg", 0.4693, 0.3674, 0.8916], ["O", 0.3828, 0.7382, 0.6906], ["O", 0.9759, 0.5142, 0.9603], ["Mg", 0.157, 0.7263, 0.7745], ["Mg", 0.393, 0.672, 0.8102], ["Mg", 0.1583, 0.6544, 0.6581], ["O", 0.976, 0.9887, 0.6395], ["O", 0.1262, 0.1408, 0.6863], ["O", 0.6676, 0.6905, 0.7602], ["Ta", 0.3701, 0.5008, 0.9426], ["O", 0.0267, 0.0277, 0.9607], ["O", 0.1905, 0.3619, 0.9612], ["Mg", 0.8638, 0.9099, 0.9376], ["Ta", 0.4096, 0.8988, 0.7158], ["Mg", 0.6408, 0.4899, 0.6636], ["O", 0.6252, 0.0162, 0.9116], ["O", 0.4204, 0.7666, 0.8836], ["O", 0.3614, 0.6625, 0.9598], ["Ta", 0.8473, 0.2338, 0.8157], ["Ta", 0.3508, 0.1292, 0.7592], ["Mg", 0.6235, 0.2791, 0.7188], ["O", 0.41, 0.8734, 0.8342], ["O", 0.4305, 0.5827, 0.7359], ["O", 0.2113, 0.6153, 0.7957], ["O", 0.511, 0.0019, 0.9621], ["O", 0.5061, 0.6532, 0.8403], ["O", 0.723, 0.8845, 0.8787], ["O", 0.5046, 0.3068, 0.6839], ["O", 0.6998, 0.0867, 0.7946], ["Ta", 0.9945, 0.1565, 0.6641], ["Ta", 0.8051, 0.8139, 0.6659], ["O", 0.6195, 0.5641, 0.878], ["O", 0.9503, 0.5507, 0.7542], ["Ta", 0.5604, 0.7138, 0.8784], ["O", 0.8289, 0.9964, 0.6815], ["O", 0.3156, 0.2008, 0.7924], ["O", 0.3091, 0.3586, 0.9137], ["O", 0.4198, 0.3273, 0.8495], ["Ta", 0.4902, 0.9732, 0.8015], ["Ta", 0.8299, 0.3544, 0.9393], ["O", 0.8306, 0.9641, 0.7388], ["Mg", 0.5269, 0.849, 0.9407], ["Ta", 0.7926, 0.0899, 0.8924], ["Ta", 0.4811, 0.1369, 0.6638], ["Mg", 0.4651, 0.6517, 0.6591], ["O", 0.6583, 0.3018, 0.9588], ["O", 0.3308, 0.9568, 0.7799], ["O", 0.8684, 0.7141, 0.8462], ["O", 0.2742, 0.7622, 0.738], ["O", 0.818, 0.4375, 0.694], ["Ta", 0.5257, 0.5082, 0.7678], ["Ta", 0.3279, 0.8736, 0.8767], ["O", 0.1454, 0.8126, 0.641], ["O", 0.148, 0.7569, 0.8742], ["O", 0.862, 0.2314, 0.9613], ["O", 0.3015, 0.4619, 0.6859], ["Mg", 0.0032, 0.9901, 0.721], ["O", 0.8313, 0.676, 0.9646], ["O", 0.361, 0.052, 0.8626], ["O", 0.1351, 0.8031, 0.96], ["O", 0.8648, 0.9142, 0.8062], ["O", 0.3252, 0.1494, 0.6419], ["O", 0.8649, 0.5285, 0.915], ["O", 0.6724, 0.3294, 0.6403], ["O", 0.5261, 0.8362, 0.7858], ["Mg", 0.7731, 0.0845, 0.717], ["O", 0.6495, 0.1667, 0.6838], ["O", 0.0043, 0.7496, 0.7929], ["O", 0.3812, 0.4926, 0.7904], ["O", 0.4947, 0.3335, 0.7475], ["O", 0.1414, 0.2854, 0.639], ["Mg", 0.7362, 0.9031, 0.7773], ["O", 0.5032, 0.0347, 0.6353], ["Ta", 0.8291, 0.329, 0.6623], ["Mg", 0.1181, 0.1936, 0.936], ["Mg", 0.5716, 0.5163, 0.8355], ["O", 0.8362, 0.3913, 0.8131], ["O", 0.5087, 0.1529, 0.8148], ["Mg", 0.1727, 0.4362, 0.7829], ["O", 0.9658, 0.8534, 0.6886], ["O", 0.6421, 0.501, 0.7973], ["O", 0.5314, 0.2478, 0.9083], ["O", 0.9273, 0.795, 0.9137], ["O", 0.4961, 0.48, 0.9637], ["O", 0.4733, 0.0872, 0.7343], ["O", 0.943, 0.2746, 0.6876], ["Mg", 0.1404, 0.9597, 0.6638], ["Mg", 0.8453, 0.546, 0.7916], ["O", 0.3431, 0.9799, 0.6853], ["Ta", 0.9673, 0.6927, 0.9403], ["Ta", 0.4627, 0.1128, 0.9364], ["O", 0.3082, 0.6438, 0.6379], ["O", 0.6548, 0.8092, 0.6399], ["O", 0.6551, 0.6827, 0.6886], ["O", 0.8469, 0.2794, 0.9045]]}, "structure_after_r2scan": {"lattice_angstrom": [[9.567, 5.524, 0.0], [-9.567, 5.524, 0.0], [0.0, 0.0, 46.701]], "sites_fractional": [["Ga", 0.9973, 0.4976, 0.6002], ["Ga", 0.1638, 0.8293, 0.6025], ["Ga", 0.9969, 0.9977, 0.5994], ["Ga", 0.1659, 0.3311, 0.6003], ["Ga", 0.3286, 0.6629, 0.6004], ["Ga", 0.3302, 0.1607, 0.6015], ["Ga", 0.4969, 0.4976, 0.6021], ["Ga", 0.6633, 0.8303, 0.6012], ["Ga", 0.4984, 0.9987, 0.5983], ["Ga", 0.6662, 0.3313, 0.5997], ["Ga", 0.8296, 0.6661, 0.6018], ["Ga", 0.8324, 0.1662, 0.5992], ["N", 0.1617, 0.6638, 0.5869], ["N", 0.3284, 0.9959, 0.5868], ["N", 0.1661, 0.1633, 0.587], ["N", 0.3318, 0.4961, 0.5869], ["N", 0.4982, 0.8312, 0.587], ["N", 0.4975, 0.3294, 0.5881], ["N", 0.6631, 0.6631, 0.5871], ["N", 0.83, 0.9983, 0.5869], ["N", 0.6681, 0.1676, 0.5859], ["N", 0.8313, 0.5004, 0.5876], ["N", 0.9968, 0.8304, 0.5876], ["N", 0.0005, 0.3332, 0.5866], ["Ga", 0.1662, 0.6668, 0.5454], ["Ga", 0.3318, 0.9993, 0.5453], ["Ga", 0.1671, 0.1664, 0.5452], ["Ga", 0.3335, 0.4996, 0.5454], ["Ga", 0.5, 0.8327, 0.5453], ["Ga", 0.4993, 0.333, 0.5458], ["Ga", 0.6662, 0.666, 0.5456], ["Ga", 0.8325, 0.9994, 0.5451], ["Ga", 0.6671, 0.1671, 0.5445], ["Ga", 0.8334, 0.5008, 0.5454], ["Ga", 0.9998, 0.8324, 0.5457], ["Ga", 0.0007, 0.3339, 0.545], ["N", 0.0, 0.5, 0.5315], ["N", 0.1667, 0.8333, 0.5315], ["N", 0.0, 0.0, 0.5315], ["N", 0.1667, 0.3333, 0.5315], ["N", 0.3333, 0.6667, 0.5315], ["N", 0.3333, 0.1667, 0.5315], ["N", 0.5, 0.5, 0.5315], ["N", 0.6667, 0.8333, 0.5315], ["N", 0.5, 0.0, 0.5315], ["N", 0.6667, 0.3333, 0.5315], ["N", 0.8333, 0.6667, 0.5315], ["N", 0.8333, 0.1667, 0.5315], ["Ga", 0.0, 0.5, 0.4896], ["Ga", 0.1667, 0.8333, 0.4896], ["Ga", 0.0, 0.0, 0.4896], ["Ga", 0.1667, 0.3333, 0.4896], ["Ga", 0.3333, 0.6667, 0.4896], ["Ga", 0.3333, 0.1667, 0.4896], ["Ga", 0.5, 0.5, 0.4896], ["Ga", 0.6667, 0.8333, 0.4896], ["Ga", 0.5, 0.0, 0.4896], ["Ga", 0.6667, 0.3333, 0.4896], ["Ga", 0.8333, 0.6667, 0.4896], ["Ga", 0.8333, 0.1667, 0.4896], ["N", 0.1667, 0.6667, 0.4759], ["N", 0.3333, 1.0, 0.4759], ["N", 0.1667, 0.1667, 0.4759], ["N", 0.3333, 0.5, 0.4759], ["N", 0.5, 0.8333, 0.4759], ["N", 0.5, 0.3333, 0.4759], ["N", 0.6667, 0.6667, 0.4759], ["N", 0.8333, 1.0, 0.4759], ["N", 0.6667, 0.1667, 0.4759], ["N", 0.8333, 0.5, 0.4759], ["N", 0.0, 0.8333, 0.4759], ["N", 1.0, 0.3333, 0.4759], ["Ga", 0.1667, 0.6667, 0.434], ["Ga", 0.3333, 1.0, 0.434], ["Ga", 0.1667, 0.1667, 0.434], ["Ga", 0.3333, 0.5, 0.434], ["Ga", 0.5, 0.8333, 0.434], ["Ga", 0.5, 0.3333, 0.434], ["Ga", 0.6667, 0.6667, 0.434], ["Ga", 0.8333, 1.0, 0.434], ["Ga", 0.6667, 0.1667, 0.434], ["Ga", 0.8333, 0.5, 0.434], ["Ga", 0.0, 0.8333, 0.434], ["Ga", 1.0, 0.3333, 0.434], ["N", 0.0, 0.5, 0.4202], ["N", 0.1667, 0.8333, 0.4202], ["N", 0.0, 0.0, 0.4202], ["N", 0.1667, 0.3333, 0.4202], ["N", 0.3333, 0.6667, 0.4202], ["N", 0.3333, 0.1667, 0.4202], ["N", 0.5, 0.5, 0.4202], ["N", 0.6667, 0.8333, 0.4202], ["N", 0.5, 0.0, 0.4202], ["N", 0.6667, 0.3333, 0.4202], ["N", 0.8333, 0.6667, 0.4202], ["N", 0.8333, 0.1667, 0.4202], ["Ga", 0.0, 0.5, 0.3783], ["Ga", 0.1667, 0.8333, 0.3783], ["Ga", 0.0, 0.0, 0.3783], ["Ga", 0.1667, 0.3333, 0.3783], ["Ga", 0.3333, 0.6667, 0.3783], ["Ga", 0.3333, 0.1667, 0.3783], ["Ga", 0.5, 0.5, 0.3783], ["Ga", 0.6667, 0.8333, 0.3783], ["Ga", 0.5, 0.0, 0.3783], ["Ga", 0.6667, 0.3333, 0.3783], ["Ga", 0.8333, 0.6667, 0.3783], ["Ga", 0.8333, 0.1667, 0.3783], ["N", 0.1667, 0.6667, 0.3646], ["N", 0.3333, 1.0, 0.3646], ["N", 0.1667, 0.1667, 0.3646], ["N", 0.3333, 0.5, 0.3646], ["N", 0.5, 0.8333, 0.3646], ["N", 0.5, 0.3333, 0.3646], ["N", 0.6667, 0.6667, 0.3646], ["N", 0.8333, 1.0, 0.3646], ["N", 0.6667, 0.1667, 0.3646], ["N", 0.8333, 0.5, 0.3646], ["N", 0.0, 0.8333, 0.3646], ["N", 1.0, 0.3333, 0.3646], ["H", 0.3333, 1.0, 0.3428], ["H", 0.1667, 0.1667, 0.3428], ["H", 0.3333, 0.5, 0.3428], ["H", 0.5, 0.8333, 0.3428], ["H", 0.6667, 0.6667, 0.3428], ["H", 0.6667, 0.1667, 0.3428], ["H", 0.8333, 0.5, 0.3428], ["H", 0.0, 0.8333, 0.3428], ["H", 1.0, 0.3333, 0.3428], ["Ga", 0.002, 0.5042, 0.0008], ["Ga", 0.1668, 0.8347, 0.9997], ["Ga", 0.006, 0.0071, 0.9986], ["Ga", 0.1698, 0.3382, 0.0009], ["Ga", 0.3364, 0.6683, 0.0004], ["Ga", 0.3354, 0.1642, 0.9976], ["Ga", 0.5034, 0.5013, 0.0023], ["Ga", 0.6728, 0.8394, 0.9977], ["Ga", 0.5007, 0.9999, 0.0005], ["Ga", 0.6661, 0.3324, 0.0004], ["Ga", 0.8337, 0.6704, 0.0044], ["Ga", 0.8376, 0.1733, 0.9992], ["N", 0.1693, 0.669, 0.0135], ["N", 0.3332, 0.9995, 0.0135], ["N", 0.1742, 0.1721, 0.0129], ["N", 0.3365, 0.5026, 0.0148], ["N", 0.5039, 0.835, 0.0134], ["N", 0.5001, 0.3311, 0.0133], ["N", 0.6665, 0.6711, 0.0144], ["N", 0.838, 0.0068, 0.0129], ["N", 0.6682, 0.1673, 0.0136], ["N", 0.8324, 0.4997, 0.0144], ["N", 0.0035, 0.8394, 0.0144], ["N", 0.0038, 0.3389, 0.014], ["Ga", 0.1673, 0.6673, 0.0554], ["Ga", 0.3332, 0.0001, 0.0552], ["Ga", 0.168, 0.1671, 0.0549], ["Ga", 0.3333, 0.5003, 0.056], ["Ga", 0.5011, 0.8336, 0.0551], ["Ga", 0.4994, 0.332, 0.0554], ["Ga", 0.666, 0.6681, 0.056], ["Ga", 0.8339, 0.0008, 0.0547], ["Ga", 0.6671, 0.1664, 0.0554], ["Ga", 0.833, 0.4991, 0.0561], ["Ga", 0.0016, 0.8356, 0.0558], ["Ga", 0.0003, 0.3337, 0.0556], ["N", 0.0, 0.5, 0.0693], ["N", 0.1667, 0.8333, 0.0693], ["N", 0.0, 0.0, 0.0693], ["N", 0.1667, 0.3333, 0.0693], ["N", 0.3333, 0.6667, 0.0693], ["N", 0.3333, 0.1667, 0.0693], ["N", 0.5, 0.5, 0.0693], ["N", 0.6667, 0.8333, 0.0693], ["N", 0.5, 0.0, 0.0693], ["N", 0.6667, 0.3333, 0.0693], ["N", 0.8333, 0.6667, 0.0693], ["N", 0.8333, 0.1667, 0.0693], ["Ga", 0.0, 0.5, 0.1112], ["Ga", 0.1667, 0.8333, 0.1112], ["Ga", 0.0, 0.0, 0.1112], ["Ga", 0.1667, 0.3333, 0.1112], ["Ga", 0.3333, 0.6667, 0.1112], ["Ga", 0.3333, 0.1667, 0.1112], ["Ga", 0.5, 0.5, 0.1112], ["Ga", 0.6667, 0.8333, 0.1112], ["Ga", 0.5, 0.0, 0.1112], ["Ga", 0.6667, 0.3333, 0.1112], ["Ga", 0.8333, 0.6667, 0.1112], ["Ga", 0.8333, 0.1667, 0.1112], ["N", 0.1667, 0.6667, 0.1249], ["N", 0.3333, 1.0, 0.1249], ["N", 0.1667, 0.1667, 0.1249], ["N", 0.3333, 0.5, 0.1249], ["N", 0.5, 0.8333, 0.1249], ["N", 0.5, 0.3333, 0.1249], ["N", 0.6667, 0.6667, 0.1249], ["N", 0.8333, 1.0, 0.1249], ["N", 0.6667, 0.1667, 0.1249], ["N", 0.8333, 0.5, 0.1249], ["N", 0.0, 0.8333, 0.1249], ["N", 1.0, 0.3333, 0.1249], ["Ga", 0.1667, 0.6667, 0.1668], ["Ga", 0.3333, 1.0, 0.1668], ["Ga", 0.1667, 0.1667, 0.1668], ["Ga", 0.3333, 0.5, 0.1668], ["Ga", 0.5, 0.8333, 0.1668], ["Ga", 0.5, 0.3333, 0.1668], ["Ga", 0.6667, 0.6667, 0.1668], ["Ga", 0.8333, 1.0, 0.1668], ["Ga", 0.6667, 0.1667, 0.1668], ["Ga", 0.8333, 0.5, 0.1668], ["Ga", 0.0, 0.8333, 0.1668], ["Ga", 1.0, 0.3333, 0.1668], ["N", 0.0, 0.5, 0.1805], ["N", 0.1667, 0.8333, 0.1805], ["N", 0.0, 0.0, 0.1805], ["N", 0.1667, 0.3333, 0.1805], ["N", 0.3333, 0.6667, 0.1805], ["N", 0.3333, 0.1667, 0.1805], ["N", 0.5, 0.5, 0.1805], ["N", 0.6667, 0.8333, 0.1805], ["N", 0.5, 0.0, 0.1805], ["N", 0.6667, 0.3333, 0.1805], ["N", 0.8333, 0.6667, 0.1805], ["N", 0.8333, 0.1667, 0.1805], ["Ga", 0.0, 0.5, 0.2224], ["Ga", 0.1667, 0.8333, 0.2224], ["Ga", 0.0, 0.0, 0.2224], ["Ga", 0.1667, 0.3333, 0.2224], ["Ga", 0.3333, 0.6667, 0.2224], ["Ga", 0.3333, 0.1667, 0.2224], ["Ga", 0.5, 0.5, 0.2224], ["Ga", 0.6667, 0.8333, 0.2224], ["Ga", 0.5, 0.0, 0.2224], ["Ga", 0.6667, 0.3333, 0.2224], ["Ga", 0.8333, 0.6667, 0.2224], ["Ga", 0.8333, 0.1667, 0.2224], ["N", 0.1667, 0.6667, 0.2362], ["N", 0.3333, 1.0, 0.2362], ["N", 0.1667, 0.1667, 0.2362], ["N", 0.3333, 0.5, 0.2362], ["N", 0.5, 0.8333, 0.2362], ["N", 0.5, 0.3333, 0.2362], ["N", 0.6667, 0.6667, 0.2362], ["N", 0.8333, 1.0, 0.2362], ["N", 0.6667, 0.1667, 0.2362], ["N", 0.8333, 0.5, 0.2362], ["N", 0.0, 0.8333, 0.2362], ["N", 1.0, 0.3333, 0.2362], ["H", 0.3333, 1.0, 0.258], ["H", 0.1667, 0.1667, 0.258], ["H", 0.3333, 0.5, 0.258], ["H", 0.5, 0.8333, 0.258], ["H", 0.6667, 0.6667, 0.258], ["H", 0.6667, 0.1667, 0.258], ["H", 0.8333, 0.5, 0.258], ["H", 0.0, 0.8333, 0.258], ["H", 1.0, 0.3333, 0.258], ["O", 0.3192, 0.9442, 0.9074], ["O", 0.8182, 0.1568, 0.8543], ["O", 0.4884, 0.4905, 0.6416], ["Ta", 0.9739, 0.4499, 0.7266], ["Mg", 0.8138, 0.6422, 0.8873], ["Ta", 0.3555, 0.173, 0.8282], ["O", 0.2122, 0.0563, 0.7387], ["O", 0.0239, 0.2914, 0.8019], ["Ta", 0.2968, 0.5746, 0.7143], ["O", 0.9779, 0.4839, 0.6409], ["O", 0.9204, 0.0907, 0.9126], ["O", 0.6849, 0.857, 0.9588], ["Mg", 0.6513, 0.7743, 0.7256], ["Mg", 0.33, 0.3234, 0.665], ["O", 0.1631, 0.0364, 0.8345], ["O", 0.8195, 0.274, 0.7362], ["O", 0.8525, 0.1911, 0.639], ["Ta", 0.0009, 0.8465, 0.8271], ["O", 0.1195, 0.5729, 0.698], ["O", 0.3484, 0.1372, 0.9582], ["O", 0.6065, 0.9288, 0.7219], ["O", 0.4754, 0.656, 0.9162], ["O", 0.1403, 0.4427, 0.7409], ["O", 0.8103, 0.6694, 0.6418], ["Mg", 0.4611, 0.3647, 0.8904], ["O", 0.4045, 0.747, 0.6909], ["O", 0.9776, 0.5214, 0.9609], ["Mg", 0.1758, 0.734, 0.7753], ["Mg", 0.425, 0.6853, 0.8065], ["Mg", 0.1614, 0.6567, 0.6582], ["O", 0.9835, 0.9937, 0.6395], ["O", 0.1352, 0.147, 0.6866], ["O", 0.6907, 0.6928, 0.7593], ["Ta", 0.3595, 0.5001, 0.9419], ["O", 0.0191, 0.0305, 0.9602], ["O", 0.1842, 0.362, 0.9613], ["Mg", 0.8569, 0.9127, 0.9367], ["Ta", 0.432, 0.9077, 0.7159], ["Mg", 0.6464, 0.4993, 0.6641], ["O", 0.5995, 0.0243, 0.9112], ["O", 0.3969, 0.7594, 0.8764], ["O", 0.3521, 0.6587, 0.9611], ["Ta", 0.8588, 0.2515, 0.8178], ["Ta", 0.3632, 0.1306, 0.7617], ["Mg", 0.6364, 0.2801, 0.7209], ["O", 0.4469, 0.9038, 0.8303], ["O", 0.4492, 0.5903, 0.7363], ["O", 0.239, 0.6275, 0.7955], ["O", 0.4943, 0.99, 0.9611], ["O", 0.534, 0.6709, 0.8381], ["O", 0.7054, 0.8851, 0.8831], ["O", 0.5133, 0.3153, 0.6842], ["O", 0.7105, 0.1217, 0.7951], ["Ta", 0.0027, 0.162, 0.6643], ["Ta", 0.8163, 0.8198, 0.6659], ["O", 0.6084, 0.5691, 0.8814], ["O", 0.9669, 0.5605, 0.7551], ["Ta", 0.5463, 0.7159, 0.8772], ["O", 0.8398, 0.0009, 0.6821], ["O", 0.2971, 0.2059, 0.7901], ["O", 0.3016, 0.3585, 0.913], ["O", 0.4363, 0.3438, 0.8472], ["Ta", 0.5095, 0.9863, 0.7956], ["Ta", 0.8281, 0.362, 0.9402], ["O", 0.8563, 0.97, 0.74], ["Mg", 0.5166, 0.8389, 0.941], ["Ta", 0.7761, 0.0949, 0.893], ["Ta", 0.491, 0.1472, 0.6642], ["Mg", 0.4722, 0.658, 0.659], ["O", 0.6643, 0.3173, 0.9599], ["O", 0.3256, 0.9456, 0.7793], ["O", 0.8543, 0.6964, 0.8477], ["O", 0.3008, 0.7668, 0.7383], ["O", 0.8349, 0.4444, 0.6953], ["Ta", 0.5423, 0.511, 0.7673], ["Ta", 0.3328, 0.8909, 0.8677], ["O", 0.1544, 0.8188, 0.6413], ["O", 0.1558, 0.8068, 0.8555], ["O", 0.8606, 0.2362, 0.9614], ["O", 0.315, 0.4699, 0.6867], ["Mg", 0.0266, 0.9963, 0.7209], ["O", 0.8319, 0.6804, 0.9651], ["O", 0.4052, 0.0807, 0.8569], ["O", 0.138, 0.8097, 0.9605], ["O", 0.8928, 0.9044, 0.8092], ["O", 0.3306, 0.1539, 0.6425], ["O", 0.8702, 0.5369, 0.9153], ["O", 0.6794, 0.3341, 0.6408], ["O", 0.5624, 0.8558, 0.7834], ["Mg", 0.797, 0.0908, 0.7195], ["O", 0.6586, 0.1768, 0.6849], ["O", 0.0252, 0.7488, 0.7976], ["O", 0.4012, 0.5004, 0.7899], ["O", 0.512, 0.3354, 0.7485], ["O", 0.1498, 0.292, 0.6393], ["Mg", 0.7729, 0.8884, 0.7776], ["O", 0.5099, 0.041, 0.636], ["Ta", 0.8357, 0.333, 0.6632], ["Mg", 0.1043, 0.1957, 0.9353], ["Mg", 0.6113, 0.5415, 0.8366], ["O", 0.8515, 0.411, 0.8178], ["O", 0.4946, 0.1643, 0.8031], ["Mg", 0.1898, 0.4432, 0.7839], ["O", 0.9774, 0.8584, 0.6882], ["O", 0.6579, 0.5086, 0.7974], ["O", 0.5216, 0.2452, 0.9089], ["O", 0.9276, 0.8007, 0.9142], ["O", 0.491, 0.4862, 0.9626], ["O", 0.4968, 0.0876, 0.7387], ["O", 0.954, 0.2808, 0.688], ["Mg", 0.1492, 0.9673, 0.6632], ["Mg", 0.861, 0.5551, 0.7926], ["O", 0.3617, 0.9929, 0.6874], ["Ta", 0.9696, 0.6998, 0.9411], ["Ta", 0.4467, 0.0899, 0.9318], ["O", 0.3132, 0.6486, 0.6384], ["O", 0.6631, 0.8141, 0.6403], ["O", 0.6694, 0.687, 0.6889], ["O", 0.8324, 0.2819, 0.9048]]}, "definitions": "The barrier for holes is the channel's valence edge less the insulator's, and that for electrons is the insulator's conduction edge less the channel's. By our own rule, the glass's valence edge passes over one filled level for every 20 anions, which in oxides usually puts it 0.2 to 0.7 eV under the highest, and with nitrogen can put it further. Its conduction edge passes over up to as many empty levels that are spread over fewer than ten atoms.", "run_times": ["r²SCAN and HSE06 on the channel's crystal (4 atoms): 11 s on 16 vCPUs (Intel Xeon).", "melt, quench and vibrations of the glass with PET-MAD, 6 runs (110 atoms): 1,496 to 3,610 s each on 4 vCPUs (AMD EPYC).", "r²SCAN relaxation of the glass in the DFT code, 6 runs (110 atoms): 138 to 618 s each on 16 vCPUs (AMD EPYC, Intel Xeon).", "levels of the glass in the DFT code, once with HSE06 and twice with dielectric-dependent PBE0, 6 runs (110 atoms): 251 to 332 s each on 16 vCPUs (AMD EPYC).", "melt and quench of the insulator on the channel with PET-MAD, 10 runs (287 atoms): 865 to 2,261 s each on 16 vCPUs (AMD EPYC, Intel Xeon).", "r²SCAN relaxation of the stack in the DFT code, 10 runs (377 atoms): 308 to 998 s each on 16 vCPUs (AMD EPYC, Intel Xeon)."]}